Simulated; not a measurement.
{"formula": "Ca2Mg3Rh2", "space_group": "C2/m", "property": "optical response and colour of a metal", "method": {"name": "r²SCAN", "program": "dft", "known_error": "In our tests on 21 metals, its reflectance near 633 nm missed the measured one by 4 percentage points in the median, but by 19 to 28 in copper, TiN and AuAl₂, and in an earlier test by 38 in VN."}, "notes": ["The spectrum is that of independent particles, without local fields or spin–orbit coupling. The free electrons' damping isn't calculated, but taken as 0.1 eV. The transitions between bands are smeared by 0.1 eV, and their lifetimes, which would smooth peaks and dips, are left out.", "A reflectance is a flat surface's at normal incidence, and the colour is that of its mirror reflection in daylight. They and ε are means over polarisations. The film is free-standing and has that mean ε, and the sunlight is AM1.5G. The sphere is far smaller than the wavelength, and a value for a range is a mean over photon energy.", "The lowest plasmon is taken as the first energy at which ε₁ rises through zero with an ε₂ under 2, or under 5 if that zero is sharp. The strongest peak of energy loss can lie far higher."], "values": {"unscreened_plasma_energy_of_free_electrons_eV": 4.46, "least_unscreened_plasma_energy_over_polarisations_eV": 3.88, "polarisation_of_plasmon_and_onset": "in the direction in which the crystal conducts best", "lowest_plasmon_eV": 6.91, "interband_onset_eV": null, "reflectance_percent": {"450 nm": 51, "550 nm": 55, "633 nm": 60, "650 nm": 61}, "permittivity_at_633_nm": {"ε1": -6.9, "ε2": 12}, "interband_ε2": {"0.5 eV": 77, "0.75 eV": 48, "1 eV": 25, "1.25 eV": 18, "1.5 eV": 15, "2 eV": 11, "3 eV": 7.8, "5 eV": 3.1}, "plasmonic_quality_−ε1/ε2_at_633_nm": 0.59, "colour_CIELAB": {"L*": 79, "a*": 2, "b*": 4, "C*": 5}, "sunlight_absorbed_by_an_opaque_piece_percent": 36, "daylight_through_a_10_nm_film_percent": 37, "width_of_hyperbolic_range_eV": 0.0, "absorption_of_a_small_sphere_in_water_um2_per_um3": {"400 to 700 nm": 26, "700 to 1350 nm": 6.5}, "mean_interband_ε2_from_800_to_2500_nm": 33}, "structure": {"cell": {"a": 10.438, "b": 4.241, "c": 7.545, "beta": 114.16}, "sites": [["Ca", "4i", 0.3559, 0, 0.2082], ["Mg", "2a", 0, 0, 0], ["Mg", "4i", 0.1439, 0, 0.4337], ["Rh", "4i", 0.3595, 0, 0.7982]], "relaxed_in": "r²SCAN", "starting_structure": "a calculated one from the Alexandria database"}, "ground_state": {"method": "r²SCAN", "program": "dft", "energy_above_hull_meV_per_atom": 9, "magnetic_order": "none"}, "notes_on_the_results": {"notes": ["The free electrons' plasma energy is 4.46 eV (4.8 at 40° from a, 4.6 along b and 3.9 at 16° from c). The plasmon is given for light polarised in the direction in which the crystal conducts best. With the transitions between bands, the lowest plasmon lies at 6.91 eV, where that polarisation's ε₁ rises through zero and ε₂, with the free electrons' part, is 2.0.", "For light polarised in the direction in which the crystal conducts best, the ε₂ of the transitions between bands is already over 1 at 0.3 eV, the lowest energy that is looked at, so no onset is given. A clear window, in which it stays under 1 just above the plasmon, is looked for only where the plasmon lies under 5 eV.", "At 633 nm, by axis, ε is −10 + 13i along b, −8.1 + 9.7i at 42° from c and −2.2 + 12i at 18° from a. Depending on the polarisation, the reflectance runs from 50 to 67%, a contrast of 17 points.", "The absorption of a small sphere of it in water has no strong, clear peak between 0.5 and 5 eV, but rises to 130 μm² per μm³ by 5 eV. The sphere's plasmon needs ε₁ near −3.5 and a small ε₂.", "From 6.86 eV to 7.01 eV, ε₁ is negative for one polarisation and positive for another. But to count as hyperbolic it has to be larger in size than ε₂ in both, and no such range is 0.05 eV wide. Within that stretch it comes nearest at 6.96 eV, where ε is −1.0 + 1.9i at 27° from c and 0.09 + 2.1i at 51° from a."]}, "run_times": {"this_property": ["r²SCAN single point with independent-particle optics (7 atoms, 400 k-points, 200-point k-mesh for the optics, 108 bands, k·p interpolation between the k-points): 78 s on 4 vCPUs (AMD EPYC)."]}}